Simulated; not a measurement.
{"formula": "Ba2ZnOsO6", "space_group": "Fm-3m", "property": "relaxed structure and formation energy", "method": {"name": "r²SCAN", "program": "dft", "known_error": "On oxides and halides in our tests, it missed measured formation enthalpies by 0.07 eV per atom and volumes by 1% on average. Its competing phases and elements may have used any of our builds. Put on one zero, their energies agreed within 0.13 meV per atom in nine of ten, but about one magnetic run in fifty ended in another state."}, "notes": ["A learned potential took the relaxation's first steps, and DFT finished it. No distortion of lower symmetry was looked for, except any that an order of spins or orbitals brings, so the crystal may be unstable against one.", "The values with spin–orbit coupling rest on a further run, with no atom moved and the spins started along c. All the others leave it out.", "The hull is built from a list of measured and predicted phases of these elements, in the same method. Most of those were relaxed by a learned potential and then loosely by DFT, which in a few left the potential's cell as it was.", "In our tests the cohesive energies of 22 transition metals missed by 0.4 eV per atom on average, and a compound carries its elements' errors in proportion.", "The states at the Fermi level are averaged over about 0.1 eV.", "The formation energy is relative to bcc Ba, hcp Zn, hcp Os and O₂ molecules.", "Our list of phases has no other structure of this formula, so none was compared.", "The relaxed crystal is itself among the listed phases, one from the Materials Project.", "Without a U, r²SCAN can turn an insulating oxide or halide with moments into a metal.", "The magnetic orders were compared without spin–orbit coupling, which is strong on Os, and can change which is lowest.", "r²SCAN can give a metal moments that are too large, or that the real one lacks, and can choose the wrong order."], "caution": "Some of these results are doubtful; see the notes after them.", "structure": {"cell": {"a": 8.092}, "sites": [["Ba", "8c", 0.25, 0.25, 0.25], ["Zn", "4a", 0, 0, 0], ["Os", "4b", 0.5, 0.5, 0.5], ["O", "24e", 0.2613, 0, 0]], "relaxed_in": "r²SCAN", "before_relaxation": {"source": "a calculated one from the Open Quantum Materials Database", "space_group": "Fm-3m", "cell": {"a": 8.109}, "sites": [["Ba", "8c", 0.25, 0.25, 0.25], ["Zn", "4a", 0, 0, 0], ["Os", "4b", 0.5, 0.5, 0.5], ["O", "24e", 0.26, 0, 0]]}}, "values": {"formation_energy_eV_per_atom": -2.149, "energy_above_hull_meV_per_atom": 0, "cohesive_energy_eV_per_atom": 5.22, "band_gap_eV": 0.0, "states_at_fermi_level_per_eV_per_atom": 0.54, "unenhanced_sommerfeld_coefficient_mJ_per_K2_per_mol_of_atoms": 1.28, "density_g_per_cm3": 7.85, "volume_Å3_per_atom": 13.25, "magnetic_order": "ferromagnetic", "kind_of_order_is_decided_in_this_method": true, "net_moment_μB_per_formula_unit": 2.0, "formation_energy_with_spin_orbit_eV_per_atom": -2.153, "band_gap_with_spin_orbit_eV": 0.0, "states_at_fermi_level_with_spin_orbit_per_eV_per_atom": 0.5, "dimensions_of_bonding": 3, "is_polar": false, "nearest_neighbours_Å": {"Os–O": 1.93, "Zn–O": 2.11, "Ba–O": 2.86}, "neighbours": {"Ba": "12 O at 2.86 Å [BaO₁₂ cuboctahedron]", "Zn": "6 O at 2.11 Å [ZnO₆ octahedron]", "Os": "6 O at 1.93 Å [OsO₆ octahedron]", "O": "1 Os at 1.93 Å, 1 Zn at 2.11 Å (Os–O–Zn 180°) and 4 Ba at 2.86 Å"}, "shortest_distances_of_other_pairs_Å": {"Ba–Zn": 3.5, "Ba–Os": 3.5}, "lowest_mixture_of_other_formulas": [{"formula": "Ba11Os4O24", "space_group": "I4_1/a", "share_of_atoms": 0.39, "formation_energy_eV_per_atom": -2.364, "structure_is_from": "the Materials Project"}, {"formula": "Ba3Os2O9", "space_group": "R-3m", "share_of_atoms": 0.28, "formation_energy_eV_per_atom": -2.135, "structure_is_by_analogy": true}, {"formula": "ZnO", "space_group": "P6_3mc", "share_of_atoms": 0.18, "formation_energy_eV_per_atom": -1.636, "structure_is_from": "the Materials Project"}, {"formula": "Ba3ZnOs2O9", "space_group": "P-3m1", "share_of_atoms": 0.15, "formation_energy_eV_per_atom": -2.139, "structure_is_from": "Alexandria"}], "energy_above_that_mixture_meV_per_atom": -14}, "notes_on_the_results": {"notes": ["Through its 12 O, Ba shares faces with 6 Ba, 4 Zn and 4 Os, and corners with 12 Ba. Through its 6 O, Zn shares faces with 8 Ba, and corners with 6 Os. Through its 6 O, Os shares faces with 8 Ba, and corners with 6 Zn.", "The Os ions lie on a symmetry axis and, by a rough count from the net moment, may have their d level partly filled. Uniform strains that split it led to no clearly lower state, but no run started from a Jahn–Teller distortion that alternates from ion to ion. So r²SCAN could have missed a gap that needs such a distortion, or an order of the orbitals or charges."]}, "run_times": {"relaxation_and_ground_state": ["r²SCAN single point, 13 runs: from 5 s (10 atoms, 5×5×5 k-mesh, light settings) to 13 s (10 atoms, 1,024 k-points, spin-polarised) on 4 vCPUs (AMD EPYC), summing to 1.8 min.", "r²SCAN single point, 3 runs (spin-polarised): from 12 s (40 atoms, 64 k-points, light settings) to 32 s (40 atoms, 256 k-points) on 16 vCPUs (AMD EPYC), summing to 58 s.", "r²SCAN relaxation, 3 runs (spin-polarised): from 12 s (10 atoms, 7×7×7 k-mesh, 5 steps) to 24 s (40 atoms, 100 k-points, 4 steps) on 16 vCPUs (AMD EPYC), summing to 56 s.", "r²SCAN single point with band energies (10 atoms, 1,024 k-points, bands at 72 k-points, spin-polarised): 11 s on 16 vCPUs (AMD EPYC).", "r²SCAN single point with band energies (10 atoms, 1,024 k-points, bands at 5 k-points, spin-polarised): 17 s on 4 vCPUs (AMD EPYC).", "r²SCAN single point with density of states (10 atoms, 5×5×5 k-mesh, 10×10×10 k-mesh for the density of states, spin-polarised): 13 s on 4 vCPUs (AMD EPYC).", "r²SCAN+SOC single point with density of states (10 atoms, 5×5×5 k-mesh, 10×10×10 k-mesh for the density of states): 36 s on 16 vCPUs (AMD EPYC).", "Together these used 52 vCPU-minutes."]}}